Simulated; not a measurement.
{"formula": "Pd2Ga", "space_group": "Pnma", "property": "relaxed structure and ground state", "method": {"name": "revPBE+D3", "program": "dft", "in_general": "The crystal is relaxed with density functional theory in a plane-wave PAW code, using revPBE+D3, with spin. That is revPBE, a GGA functional, with the D3(BJ) correction for dispersion forces. DFT starts from a learned potential's guess (PET-MAD or PET-OMat) where that lies near the starting structure, and from the starting structure too where the guess goes far. A few collinear magnetic orders are tried wherever a moment survives, and the relaxation keeps the starting symmetry unless such an order lowers it. All this is at 0 K, for perfectly ordered crystals, without zero-point energy, spin–orbit coupling or a Hubbard U."}, "structure": {"cell": {"a": 5.422, "b": 4.051, "c": 7.744}, "sites": [["Pd", "4c", 0.0422, 0.25, 0.2116], ["Pd", "4c", 0.1658, 0.25, 0.5669], ["Ga", "4c", 0.1984, 0.25, 0.8942]], "relaxed_in": "revPBE+D3", "starting_structure": "a measured one from the Crystallography Open Database", "before_relaxation": {"space_group": "Pnma", "cell": {"a": 5.483, "b": 4.056, "c": 7.786}, "sites": [["Pd", "4c", 0.0429, 0.25, 0.2106], ["Pd", "4c", 0.1651, 0.25, 0.5666], ["Ga", "4c", 0.2016, 0.25, 0.8932]]}}, "values": {"volume_Å3_per_atom": 14.17, "density_g_per_cm3": 11.04, "formation_energy_eV_per_atom": -0.682, "band_gap_eV": 0.0, "magnetic_order": "none"}, "measured": ["Measured at 295 K: a = 5.483 Å, b = 4.056 Å and c = 7.786 Å (Kovnir et al., Zeitschrift für Kristallographie - New Crystal Structures 223, 7, 2008; COD 8102983). The relaxed volume is 1.8% smaller. In the measured cell, the relaxed fractional coordinates put every atom within 0.02 Å of its measured place."], "notes_on_the_results": {"notes": ["Relaxed Pd₂Ga: space group Pnma, 12 atoms in the primitive cell, 14.17 Å³ per atom, 11.04 g/cm³", "Neighbours: Pd1 has 5 Ga (2 at 2.54, 1 at 2.60 and 2 at 2.84 Å) and 8 Pd at 2.78 to 2.97 Å. Pd2 has 5 Ga (3 at 2.54, 1 at 2.55 and 1 at 2.90 Å) and 8 Pd at 2.80 to 2.97 Å. Ga has 10 Pd at 2.54 to 2.90 Å. The shortest Ga–Ga distance is 3.38 Å.", "Formation energy: −0.682 eV per atom, from fcc Pd (space group Fm-3m) and α-Ga (space group Cmce).", "Magnetism: no moments. No lower state came from starting with parallel spins.", "Band gap (revPBE+D3): none, so it is a metal. The density of states at the Fermi level, averaged over about 0.1 eV, is 0.41 per eV per atom."]}, "run_times": {"this_calculation": ["revPBE+D3 single point, 5 runs (12 atoms): from 6 s (210 k-points, light settings) to 15 s (540 k-points) on 4 vCPUs (AMD EPYC), summing to 47 s.", "revPBE+D3 relaxation, 2 runs (12 atoms): 7 s (210 k-points, 6 steps) and 35 s (540 k-points, 5 steps) on 16 vCPUs (AMD EPYC).", "revPBE+D3 single point with band energies (12 atoms, 280 k-points, bands at 240 k-points): 9 s on 16 vCPUs (AMD EPYC).", "s-dftd3, D3 dispersion energies at several volumes (12 atoms): 1 s on 4 vCPUs (Intel Xeon).", "Together these used 17 vCPU-minutes."]}}